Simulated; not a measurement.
{"material": "amorphous Ta₆₄Zr₂₆Al₁₀ oxide", "family": "optical oxide films and glasses", "design": {"base": "Ta", "second": "Al", "second_percent": 10, "third": "Zr", "third_percent": 26, "fourth": null, "fourth_percent": 0}, "nominal_atomic_percent": {"Al": 3.06, "O": 69.42, "Ta": 19.57, "Zr": 7.95}, "method": "One cell of this glass, which learned potentials quenched from the melt and DFT then relaxed. One cell's values scatter about the glass's. Springs kept the hot anions from pairing. So fast a quench leaves more disorder than a real glass has, and the composition may really crystallise or unmix. VASP then calculated the cells in r²SCAN+rVV10 at one k-point, without spin. A learned potential proposes how the ions follow a strain or a field, and directions in which it slides are pinned. That can leave one cell's modulus a fifth too high. The moduli are Voigt's averages, an upper bound. Neighbours are counted within 1.32 times the cation's usual distance to its three nearest anions, and their means are over the cations. The mean bond length averages each kind of bond's median. The formation energy is from the elements' crystals and molecules, with no correction. The electrons' responses are plain r²SCAN's. The spectrum is of independent electrons on a finer mesh, with the empty bands raised by HSE06's shift. Tauc's line is fitted where α is 30,000 to 200,000 per cm, and no gap is given where it ends well below the cells' lowest transitions. The index is at 633 nm, from ε∞ in a finite field, with that spectrum's dispersion.", "check_against_measurements": {"summary": "Against measurements on dense films and bulk glasses of oxides and oxynitrides, this method's mean error, and its root-mean-square error in a change, were: density 1% low and 5% (45 cases); Young's modulus 18% low and 21% (29 cases); index 1% high and 3% (34 cases); dielectric constant κ 3% low and 37% (76 cases); Tauc gap 13% low and 23% (31 cases, and 1 with no value). Over amorphous materials of all sorts, they were 1% high and 2% for 50 bond lengths, and 1% high and 13% for 53 coordination numbers. No formation energy or thermal conductivity was compared.", "properties": {"density": {"bar": "met", "least_change_taken_as_resolved": "12%"}, "Young's modulus": {"bar": "missed, with an error in a change of 21% (23% among films), against a bar of 11% and 64% for predicting no change", "least_change_taken_as_resolved": "26%"}, "refractive index": {"bar": "missed, with an error in a change of 4.1% among films, against a bar of 3.5% and 19% for predicting no change", "least_change_taken_as_resolved": "7%"}, "dielectric constant κ": {"bar": "missed, with an error in a change of 37% (45% among films), against a bar of 15% and 90% for predicting no change", "least_change_taken_as_resolved": "57%"}, "Tauc gap": {"bar": "missed, with an error in a change of 23%, against a bar of 9% and 39% for predicting no change", "least_change_taken_as_resolved": "26%"}, "mean bond length": {"bar": "missed, with an error in a change of 2.7% among films, against a bar of 2% and 22% for predicting no change", "least_change_taken_as_resolved": "4%"}, "mean coordination number": {"bar": "missed, with an error in a change of 13% (15% among films), against a bar of 10% and 69% for predicting no change", "least_change_taken_as_resolved": "17%"}}}, "atoms_in_the_cell": {"Al": 3, "O": 68, "Ta": 19, "Zr": 8}, "density_g_per_cm3": 6.966, "youngs_modulus_gpa": 105.166, "mean_coordination": 5.6, "mean_bond_length_angstrom": 1.984, "formation_energy_ev_per_atom": -3.191, "bulk_modulus_gpa": 86.128, "shear_modulus_gpa": 40.558, "failures": [], "structure_from_the_learned_potential": {"cubic_cell_side_angstrom": 10.87, "positions_angstrom": {"Al": [[5.494, 0.5, 10.222], [0.638, 3.87, 4.023], [6.217, 2.989, 2.973]], "O": [[5.595, 5.485, 5.171], [0.629, 3.569, 5.945], [9.982, 3.036, 3.792], [3.607, 4.443, 6.348], [9.015, 10.169, 8.3], [2.384, 3.462, 4.192], [4.177, 0.072, 0.413], [7.191, 5.625, 7.344], [9.219, 7.074, 9.253], [10.603, 3.227, 9.899], [1.649, 3.871, 8.192], [7.571, 0.308, 6.309], [8.32, 9.428, 4.725], [10.163, 6.919, 2.269], [3.129, 1.752, 6.895], [10.004, 0.376, 10.722], [5.705, 10.496, 2.896], [3.21, 9.317, 3.899], [0.883, 4.106, 2.179], [4.965, 0.701, 5.209], [9.013, 2.653, 1.075], [4.804, 2.008, 9.542], [8.339, 6.557, 4.365], [9.832, 7.663, 6.241], [3.234, 0.972, 3.1], [7.668, 8.177, 7.325], [2.55, 7.481, 10.582], [9.014, 2.884, 6.436], [6.777, 3.86, 10.158], [4.826, 6.962, 7.326], [6.41, 7.365, 9.617], [4.47, 4.316, 8.686], [1.944, 10.065, 1.726], [10.576, 5.468, 7.199], [1.972, 6.725, 7.924], [8.266, 9.145, 0.085], [2.825, 6.519, 5.139], [1.145, 1.728, 0.877], [0.394, 8.593, 4.074], [10.332, 0.339, 2.954], [0.671, 5.533, 10.778], [4.748, 5.596, 0.206], [6.151, 3.144, 6.924], [10.754, 10.236, 6.202], [7.025, 7.154, 1.893], [4.597, 6.074, 2.793], [2.169, 6.785, 2.142], [6.91, 4.587, 3.025], [7.435, 1.747, 3.362], [0.26, 8.7, 0.249], [0.407, 5.638, 4.534], [6.339, 10.277, 9.029], [2.179, 1.218, 9.237], [2.91, 3.558, 10.643], [2.623, 9.172, 6.867], [5.732, 8.063, 4.346], [1.83, 0.659, 5.158], [7.014, 0.77, 0.176], [5.314, 2.941, 1.449], [1.274, 9.754, 8.965], [8.153, 1.853, 8.945], [4.579, 8.524, 1.42], [8.742, 5.341, 0.301], [8.964, 4.401, 8.528], [5.365, 9.36, 6.464], [4.187, 8.925, 9.057], [4.862, 3.063, 4.11], [0.081, 1.557, 7.738]], "Ta": [[8.926, 6.403, 7.619], [6.638, 6.381, 3.528], [9.067, 9.53, 6.498], [3.804, 6.918, 1.16], [1.107, 3.546, 0.433], [5.929, 8.546, 8.179], [4.025, 10.296, 2.148], [4.998, 3.738, 10.686], [8.675, 3.739, 10.34], [0.697, 7.059, 0.929], [10.167, 7.085, 4.173], [7.592, 2.007, 7.165], [9.195, 1.818, 2.729], [3.123, 2.684, 8.544], [10.544, 3.382, 7.651], [5.399, 5.081, 7.102], [3.534, 1.741, 4.812], [2.484, 8.312, 8.717], [8.354, 10.755, 10.025]], "Zr": [[1.035, 10.772, 10.856], [1.201, 10.334, 3.628], [1.472, 0.23, 7.217], [6.394, 10.056, 4.746], [7.858, 7.232, 0.054], [3.869, 8.238, 5.457], [3.842, 4.894, 4.247], [1.692, 5.354, 6.509]]}}, "structure_relaxed_by_dft": {"cubic_cell_side_angstrom": 10.836, "positions_angstrom": {"Al": [[5.472, 0.497, 10.171], [0.617, 3.84, 4.015], [6.208, 2.958, 2.993]], "O": [[5.558, 5.485, 5.167], [0.627, 3.551, 5.921], [9.978, 2.921, 3.795], [3.577, 4.393, 6.313], [9.001, 10.151, 8.263], [2.369, 3.454, 4.147], [4.137, 0.087, 0.381], [7.136, 5.613, 7.348], [9.228, 7.066, 9.235], [10.553, 3.195, 9.86], [1.618, 3.861, 8.171], [7.59, 0.298, 6.265], [8.326, 9.391, 4.673], [10.104, 6.905, 2.25], [3.128, 1.725, 6.888], [9.988, 0.399, 10.667], [5.71, 10.483, 2.853], [3.233, 9.305, 3.883], [0.831, 4.116, 2.175], [4.989, 0.726, 5.19], [9.006, 2.655, 1.098], [4.785, 2.001, 9.493], [8.302, 6.526, 4.404], [9.827, 7.641, 6.223], [3.246, 0.994, 3.097], [7.664, 8.152, 7.292], [2.548, 7.469, 10.537], [8.934, 2.921, 6.41], [6.738, 3.863, 10.092], [4.786, 6.963, 7.331], [6.42, 7.363, 9.611], [4.414, 4.317, 8.673], [1.95, 10.027, 1.739], [10.515, 5.441, 7.142], [1.921, 6.692, 7.909], [8.258, 9.145, 0.121], [2.812, 6.499, 5.126], [1.12, 1.722, 0.918], [0.449, 8.525, 4.079], [10.29, 0.245, 2.917], [0.678, 5.504, 10.709], [4.737, 5.566, 0.209], [6.09, 3.141, 6.905], [10.745, 10.2, 6.141], [7.026, 7.129, 1.9], [4.593, 6.074, 2.784], [2.163, 6.763, 2.128], [6.904, 4.553, 3.041], [7.411, 1.703, 3.397], [0.251, 8.68, 0.258], [0.393, 5.603, 4.504], [6.34, 10.259, 8.988], [2.142, 1.217, 9.219], [2.893, 3.521, 10.622], [2.632, 9.146, 6.835], [5.734, 8.042, 4.329], [1.836, 0.675, 5.148], [6.99, 0.803, 0.165], [5.32, 2.913, 1.461], [1.27, 9.706, 8.931], [8.132, 1.867, 8.898], [4.577, 8.521, 1.402], [8.714, 5.311, 0.322], [8.937, 4.424, 8.526], [5.375, 9.348, 6.437], [4.186, 8.94, 9.037], [4.856, 3.077, 4.117], [0.058, 1.552, 7.679]], "Ta": [[8.883, 6.391, 7.604], [6.622, 6.351, 3.534], [9.049, 9.496, 6.46], [3.804, 6.908, 1.147], [1.078, 3.532, 0.437], [5.896, 8.508, 8.15], [4.012, 10.285, 2.129], [4.974, 3.709, 10.668], [8.626, 3.709, 10.318], [0.689, 7.025, 0.917], [10.129, 7.064, 4.167], [7.539, 1.994, 7.13], [9.165, 1.737, 2.716], [3.097, 2.687, 8.523], [10.482, 3.375, 7.627], [5.355, 5.047, 7.089], [3.532, 1.755, 4.819], [2.488, 8.281, 8.673], [8.331, 10.729, 9.984]], "Zr": [[1.047, 10.738, 10.832], [1.2, 10.286, 3.644], [1.468, 0.221, 7.196], [6.396, 10.052, 4.7], [7.876, 7.223, 0.077], [3.885, 8.209, 5.426], [3.807, 4.889, 4.213], [1.665, 5.343, 6.482]]}}, "run_times": ["melt and quench on the learned potential PET-MAD-S 1.6 (with VASP's single points, to correct its pressure), 6 runs (98 to 102 atoms): 7,141 to 7,590 s each on 4 vCPUs (AMD EPYC).", "r²SCAN+rVV10 relaxation in VASP, 6 runs (98 to 102 atoms): 334 to 824 s each on 16 vCPUs (AMD EPYC, Intel Xeon).", "r²SCAN response to a field in VASP, 4 runs (98 atoms): 1,769 to 2,023 s each on 16 vCPUs (AMD EPYC).", "r²SCAN+rVV10 force constants in VASP, 4 runs (98 atoms): 444 to 860 s each on 16 vCPUs (AMD EPYC, Intel Xeon).", "r²SCAN+rVV10 elastic constants in VASP, 6 runs (98 to 102 atoms): 707 to 1,344 s each on 16 vCPUs (AMD EPYC, Intel Xeon).", "HSE06 levels in VASP, 4 runs (98 atoms): 200 to 258 s each on 16 vCPUs (AMD EPYC, Intel Xeon).", "r²SCAN optical spectrum in VASP, 4 runs (98 atoms): 554 to 793 s each on 16 vCPUs (AMD EPYC)."]}